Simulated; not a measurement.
{"formula": "C11H10Cl4N2Pd", "space_group": "P-1", "property": "effective masses", "method": {"name": "r²SCAN+rVV10 without spin–orbit coupling or phonons, as the bare bands' conductivity masses, averaged over each edge's carriers at 300 K", "program": "The DFT code and BoltzTraP2 26.3.1"}, "notes": ["A carrier's mass is the harmonic mean over directions.", "The distance to the next band is the least at one k-point, among the states within 0.1 eV of the edge.", "A density-of-states mass gives the effective density of states at 300 K, and can lie under the conductivity mass where a band isn't parabolic.", "Values are capped at 50 mₑ. A heavier mass is only rough, and the interpolation's noise can make it far too light.", "Coordinates of k are in the reciprocal axes of the conventional cell.", "The remaining notes are on the crystal's structure and ground state.", "In a crystal of molecules, the gap in r²SCAN+rVV10 was typically 35 to 45% narrower than by G₀W₀ in our tests."], "structure": {"cell": {"a": 8.671, "b": 9.041, "c": 9.848, "alpha": 72.27, "beta": 65.35, "gamma": 81.01}, "sites": [["N", "2i", 0.0188, 0.1419, 0.2176], ["N", "2i", 0.2107, 0.9796, 0.3609], ["H", "2i", 0.0296, 0.6683, 0.3768], ["H", "2i", 0.0528, 0.6422, 0.8903], ["H", "2i", 0.128, 0.2036, 0.7286], ["H", "2i", 0.2282, 0.5325, 0.4992], ["H", "2i", 0.2643, 0.7436, 0.9458], ["H", "2i", 0.3036, 0.032, 0.8619], ["H", "2i", 0.3952, 0.9802, 0.4404], ["H", "2i", 0.3999, 0.43, 0.9759], ["H", "2i", 0.4171, 0.6921, 0.5318], ["H", "2i", 0.4265, 0.5606, 0.2109], ["Pd", "2i", 0.1797, 0.212, 0.2845], ["C", "2i", 0.0008, 0.9856, 0.2626], ["C", "2i", 0.0738, 0.7652, 0.8566], ["C", "2i", 0.1144, 0.0791, 0.7658], ["C", "2i", 0.1089, 0.8953, 0.3409], ["C", "2i", 0.1116, 0.7342, 0.3926], ["C", "2i", 0.1914, 0.8236, 0.8867], ["C", "2i", 0.2124, 0.9827, 0.8402], ["C", "2i", 0.2231, 0.6583, 0.4613], ["C", "2i", 0.3178, 0.9063, 0.428], ["C", "2i", 0.3282, 0.7457, 0.4787], ["C", "2i", 0.4587, 0.3817, 0.8766], ["Cl", "2i", 0.1278, 0.4745, 0.1937], ["Cl", "2i", 0.3072, 0.4039, 0.7933], ["Cl", "2i", 0.3625, 0.2702, 0.3747], ["Cl", "2i", 0.4892, 0.8174, 0.0547]], "relaxed_in": "r²SCAN+rVV10", "starting_structure": "a measured one from the Crystallography Open Database"}, "values": {"electron_mass_mₑ": 8.2, "electron_masses_by_direction_mₑ": {"at 10° from [101]": 3.9, "at 19° from [10−1]": 12, "at 12° from the normal to the ac plane": 38}, "electron_density_of_states_mass_mₑ": 6.8, "effective_density_of_conduction_states_at_300_K_per_cm3": 4.5e+20, "conduction_bottom_at": "zone-boundary point k = (0, 0.5, 0)", "distance_to_the_next_conduction_band_eV": 0.02, "hole_mass_mₑ": 8.1, "hole_masses_by_direction_mₑ": {"along [10−1]": 3.1, "at 7° from [1−11]": 28, "at 15° from [110]": "over 50"}, "hole_density_of_states_mass_mₑ": 8.0, "effective_density_of_valence_states_at_300_K_per_cm3": 5.7e+20, "valence_top_at": "zone-boundary point k = (0, 0.5, 0.5)", "distance_to_the_next_valence_band_eV": 0.0}, "ground_state": {"method": "r²SCAN+rVV10", "program": "dft", "energy_above_hull_meV_per_atom": 242, "magnetic_order": "none"}, "notes_on_the_results": {"notes": ["Holes, whose edge lies at the zone-boundary point k = (0, 0.5, 0.5): 3.15 mₑ along [10−1], 27.6 at 7° from [1−11] and 61 at 15° from [110], with a harmonic mean of 8.10. Their density-of-states mass, with all bands and valleys, is 8.03 mₑ. At the edge's own wavevector, the next band lies 0.05 eV lower. Among the states within 0.1 eV of the edge, that vertical distance falls to zero.", "The remaining notes are on the crystal's structure and ground state.", "Its volume ends 7% smaller than in the measured structure from which it began. The calculation leaves out thermal and zero-point expansion."], "on_the_method": {"known_error": "We have no test on crystals of molecules or on bands as narrow as its electrons' and holes', whose masses depend strongly on the functional, and whose real carriers often hop as small polarons."}}, "run_times": {"this_property": ["r²SCAN+rVV10 single point with band energies, 5 runs (56 atoms, 18 k-points): from 12 s (bands at 42 k-points) to 2.0 min (bands at 297 k-points) on 16 vCPUs, summing to 4.7 min.", "BoltzTraP2, band interpolation and Boltzmann transport (56 atoms, 12 bands, 416 irreducible k-points): 4 s on 4 vCPUs (AMD EPYC).", "Together these used 76 vCPU-minutes."]}}